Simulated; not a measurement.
{"reaction": "TiBr(NMe2)3 → Ti(NMe2)3 + Br", "what": "Loss of Br from bromotris(dimethylamido)titanium as a radical, in the gas", "ligands": {"NMe2": "dimethylamido"}, "about": "Each species is calculated as one uncharged molecule in vacuum, in its lowest form found, whatever its form in a real solid, liquid or vapour. Molecules are chosen to fill series, and some have never been made.", "series": ["Loss of Br from MBr(NMe2)3 as a radical, in the gas", "Loss of X from Ti(NMe2)3X as a radical, in the gas", "Loss of Br from TiBrZ3 as a radical, in the gas"], "method": {"program": "The DFT code, in Gaussian basis sets, with all electrons and scalar relativity (X2C).", "structures": "Shapes, conformers and spins were searched with the learned potential OrbMol-v2. The lowest few of each spin were then relaxed in PBE0-D3(BJ), which also gave the harmonic vibrations. That used x2c-TZVPPall on C and H, and the energies' basis on other atoms.", "energies": "Single points on those structures, each with a search for lower electronic states, in x2c-TZVPPall (quadruple zeta from K on) with added diffuse functions, and with no counterpoise correction. Open shells are unrestricted, and so is a singlet where that lowers it. Each species has the spin that is lowest in ωB97M-V, which is the main method. ωB97M(2) is a double hybrid. Its second-order term can fail badly for a partly filled d shell, above all in the first row.", "CCSD(T)": "On restricted Hartree–Fock orbitals, in x2c-TZVPPall, plus MP2's change on going to x2c-QZVPPall with added diffuse functions. Hf to Hg instead have cc-pwCVTZ-PP and cc-pwCVQZ-PP, with core potentials. The valence is correlated, with any shells just under it, and the rest is frozen. It isn't extrapolated to a complete basis.", "thermal_terms": "An ideal gas at 1 bar, of rigid rotors with PBE0-D3(BJ)'s unscaled harmonic vibrations. The entropy of modes under about 100 cm⁻¹ is damped by Grimme's formula. Only one conformer counts, so entropies and free energies of floppy molecules are rough. All the methods share these terms, and the spin–orbit shift.", "charges_and_bond_orders": "Intrinsic charges and spin populations come from the DFT code's own form of intrinsic atomic orbitals, and bond orders are Wiberg–Mayer indices in similar orbitals.", "spin_orbit_coupling": "Only degenerate radicals' first-order lowering is counted, from their PBE0 orbitals, or for a free atom from the DFT code's built-in PBE atom."}, "check_against_measurements": "On 30 measured transition metals' bond enthalpies (nearly all to F, Cl or methyl, and none of them to Zr or Hf), ωB97M-V is off by a mean of 18 kJ/mol (4.8%), and passes the marks that were set beforehand. Its changes between like molecules are 23% off, and 47 of the 49 clear ones have the right sign. The other methods' mean errors are PBE0-D3(BJ) 3.7%, r²SCAN-D4 6.2%, ωB97M(2) 5.3%, CCSD(T) 3.8% on 25. CCSD(T)'s leaves out 1 case with a free Cu atom or opposed spins, withheld by a rule made after this check showed that such values can be far off.", "check_of_the_search": "Of 139 random reactions that were searched again, with 2.5 times the effort and other random starts, 0 of 263 species and 2 of 32 saddles came out over 4 kJ/mol lower. The largest fall in a barrier was 41 kJ/mol (13%). The reaction enthalpies moved by a mean of 0.1 kJ/mol (0.04%). That leaves out 1 whose repeat hadn't ended.", "doubts": ["Some of these results are doubtful; see the notes after them."], "products_less_reactants": {"enthalpy_at_298_K_kJ_per_mol": {"ωB97M-V": 393.0, "PBE0-D3(BJ)": 409.2, "r²SCAN-D4": 432.4, "ωB97M(2)": 429.9, "CCSD(T)": 430.6}, "agreement": "The 5 values agree on its sign. They span 39 kJ/mol, or 10% of ωB97M-V's.", "its_parts_kJ_per_mol": {"ωB97M-V electronic energy": 412.5, "spin–orbit shift": -15.4, "PBE0-D3(BJ) zero-point energy": -6.2, "heating to 298 K": 2.2}, "PBE0-D3(BJ)_entropy_at_298_K_J_per_mol_K": 142, "ωB97M-V_Gibbs_energy_at_1_bar_kJ_per_mol": {"298 K": 351, "500 K": 321, "700 K": 292}, "D3(BJ)_dispersion's_part_of_PBE0's_value_kJ_per_mol": 16.9}, "the_broken_bond_in_PBE0-D3(BJ)": {"ligand": "Br", "distances_Å": {"Ti–Br": 2.431}, "bond_order": 0.74, "relaxed_force_constant_N_per_m": 154, "ligand's_intrinsic_charge_e": -0.52, "ligand's_Bader_charge_e": -0.68, "electronic_energy_to_part_the_unrelaxed_fragments_kJ_per_mol": 462, "their_relaxation_afterwards_kJ_per_mol": {"the rest": -33, "the ligand": 0}}, "ceilings_on_the_rate": {"method": "A rough ceiling, as no path was searched: the equilibrium constant, times the rate at which the two products would rejoin if every collision of hard spheres 5 Å across did so, and at most kT/h. A barrier to rejoining, a change of spin or the need to line up makes the real rate lower, perhaps by powers of ten. It's the forward rate alone, in the high-pressure limit, so a small molecule at a reactor's pressure can be far slower, and a surface far faster. The rates aren't checked against measurements, and an error of 10 kJ/mol changes one 8-fold at 300 °C. The methods share their entropies, whose error can be tenfold too, and isn't in the spread.", "200 °C": {"log10_of_the_rate_per_s": {"ωB97M-V": -26.2, "PBE0-D3(BJ)": -28.0, "r²SCAN-D4": -30.6, "ωB97M(2)": -30.3, "CCSD(T)": -30.4}, "spread_across_methods_in_powers_of_ten": 4.4, "in_ωB97M-V": {"set_by": "the products' parting", "ΔH_kJ_per_mol": 393, "log10_of_the_prefactor_of_exp(−ΔH/RT)_per_s": 17.2}}, "300 °C": {"log10_of_the_rate_per_s": {"ωB97M-V": -18.7, "PBE0-D3(BJ)": -20.1, "r²SCAN-D4": -22.2, "ωB97M(2)": -22.0, "CCSD(T)": -22.1}, "spread_across_methods_in_powers_of_ten": 3.6, "in_ωB97M-V": {"set_by": "the products' parting", "ΔH_kJ_per_mol": 392, "log10_of_the_prefactor_of_exp(−ΔH/RT)_per_s": 17.1}}, "400 °C": {"log10_of_the_rate_per_s": {"ωB97M-V": -13.4, "PBE0-D3(BJ)": -14.6, "r²SCAN-D4": -16.4, "ωB97M(2)": -16.2, "CCSD(T)": -16.3}, "spread_across_methods_in_powers_of_ten": 3.1, "in_ωB97M-V": {"set_by": "the products' parting", "ΔH_kJ_per_mol": 392, "log10_of_the_prefactor_of_exp(−ΔH/RT)_per_s": 17.1}}}, "species": [{"species": "TiBr(NMe2)3", "name": "bromotris(dimethylamido)titanium", "formula": "C6H18BrN3Ti", "spin": "singlet", "starts_relaxed": {"by the learned potential": 32, "by DFT, until clearly higher": 1}, "in_PBE0-D3(BJ)": {"bonds_to_the_centre": [{"ligand": "Br", "count": 1, "distances_Å": {"Ti–Br": 2.431}, "bond_order": 0.74, "relaxed_force_constant_N_per_m": 154, "ligand's_intrinsic_charge_e": -0.52}, {"ligand": "NMe2", "count": 3, "distances_Å": {"Ti–N": 1.87}, "bond_order": 1.06, "relaxed_force_constant_N_per_m": 337, "ligand's_intrinsic_charge_e": -0.24}], "angles_degrees": {"Br–Ti–N": [111], "N–Ti–N": [108]}, "centre's_charge_e": {"intrinsic": 1.24, "Bader": 2.05}, "dipole_moment_D": 3.72, "highest_filled_level_eV": -6.58, "orbital_gap_eV": 5.7, "zero_point_energy_kJ_per_mol": 647.1, "entropy_at_298_K_J_per_mol_K": 550, "strongest_harmonic_infrared_bands_[cm⁻¹,km/mol]": [[614, 159], [987, 369], [1300, 145], [2984, 563], [3025, 165]], "atoms_Å": "Ti 0.000 0.000 0.000; Br 0.160 2.386 -0.439; C 1.697 -1.983 -1.538; N 0.655 -1.000 -1.439; C 0.049 -0.672 -2.708; H 1.315 -2.926 -1.951; H 2.508 -1.644 -2.197; H 2.117 -2.191 -0.555; H -0.416 -1.553 -3.170; H -0.729 0.088 -2.585; H 0.786 -0.267 -3.413; C 2.366 -0.051 1.478; N 0.986 -0.475 1.517; C 0.618 -1.117 2.748; H 3.051 -0.903 1.584; H 2.589 0.667 2.277; H 2.596 0.444 0.528; H -0.430 -1.414 2.722; H 0.770 -0.453 3.609; H 1.223 -2.018 2.921; C -2.621 -1.478 -0.362; N -1.773 -0.519 0.290; C -2.446 0.240 1.318; H -3.484 -0.994 -0.839; H -3.014 -2.212 0.355; H -2.064 -2.019 -1.126; H -1.766 0.965 1.777; H -3.294 0.806 0.911; H -2.824 -0.414 2.116"}}, {"species": "Ti(NMe2)3", "name": "tris(dimethylamido)titanium", "formula": "C6H18N3Ti", "spin": "doublet", "⟨S²⟩_in_ωB97M-V": 0.754, "starts_relaxed": {"by the learned potential": 32, "by DFT, until clearly higher": 1}, "in_PBE0-D3(BJ)": {"bonds_to_the_centre": [{"ligand": "NMe2", "count": 3, "distances_Å": {"Ti–N": 1.912}, "bond_order": 0.94, "relaxed_force_constant_N_per_m": 294, "ligand's_intrinsic_charge_e": -0.37}], "angles_degrees": {"N–Ti–N": [120]}, "centre's_charge_e": {"intrinsic": 1.12, "Bader": 1.73}, "centre's_intrinsic_spin_population": 1.11, "dipole_moment_D": 0.0, "highest_filled_level_eV": -4.65, "orbital_gap_eV": 4.0, "zero_point_energy_kJ_per_mol": 640.9, "entropy_at_298_K_J_per_mol_K": 517, "strongest_harmonic_infrared_bands_[cm⁻¹,km/mol]": [[599, 210], [991, 456], [1292, 172], [2966, 762], [3002, 274]], "atoms_Å": "Ti 0.000 0.000 0.000; C 2.470 1.646 0.042; N 1.031 1.610 0.056; C 0.455 2.928 0.118; H 2.889 0.636 0.031; H 2.859 2.181 -0.837; H 2.869 2.151 0.934; H 0.750 3.463 1.033; H -0.637 2.882 0.096; H 0.770 3.545 -0.736; C -2.789 -0.985 0.243; N -1.807 -0.005 0.630; C -2.342 0.972 1.542; H -2.372 -1.697 -0.473; H -3.659 -0.514 -0.237; H -3.162 -1.555 1.107; H -2.731 0.500 2.455; H -1.574 1.685 1.849; H -3.170 1.542 1.092; C 1.922 -1.640 -1.560; N 0.781 -1.607 -0.683; C 0.298 -2.927 -0.370; H 1.687 -2.147 -2.507; H 2.773 -2.170 -1.108; H 2.254 -0.629 -1.811; H -0.545 -2.882 0.324; H -0.036 -3.466 -1.269; H 1.077 -3.539 0.106"}}, {"species": "Br", "name": "bromine atom", "formula": "Br", "smiles": "[Br]", "spin": "doublet", "⟨S²⟩_in_ωB97M-V": 0.752}], "notes_on_the_results": {"doubts": ["ωB97M-V's reaction energy is 38 kJ/mol below CCSD(T)'s 450 (both electronic), so the main value is unsure."]}, "run_times": ["search over shapes, conformers and spins, with the learned potential OrbMol-v2, 2 runs (28 to 29 atoms): 250 to 570 s each on 4 vCPUs (AMD EPYC).", "PBE0-D3(BJ) relaxations and vibrations, in the DFT code, 2 runs (28 to 29 atoms): 239 to 420 s each on 16 vCPUs (AMD EPYC).", "single points in four functionals, with PBE0's charges and bond orders, in the DFT code, 2 runs (28 to 29 atoms): 211 to 233 s each on 16 vCPUs (AMD EPYC).", "PBE0-D3(BJ) relaxations and vibrations, in the DFT code (1 atoms): 7 s on 4 vCPUs (Intel Xeon).", "single points in four functionals, with PBE0's charges and bond orders, in the DFT code (1 atoms): 12 s on 4 vCPUs (Intel Xeon).", "CCSD(T) in a triple-zeta basis, and MP2 in a quadruple-zeta one, in the DFT code, 2 runs (28 to 29 atoms): 77 to 116 s each on one H200.", "CCSD(T) in a triple-zeta basis, and MP2 in a quadruple-zeta one, in the DFT code (1 atoms): 4 s on 4 vCPUs (AMD EPYC).", "PBE0-D3(BJ) single points of the two unrelaxed fragments, in the DFT code (28 atoms): 32 s on 8 vCPUs (AMD EPYC)."]}